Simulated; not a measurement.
{"material": "amorphous SiO₂/largely crystalline HfO₂ with an oxide layer of 50% Gd and 50% Ge", "family": "dipole layers between amorphous silica and largely crystalline hafnia", "design": {"dopant": "Ge", "codopant": "Gd", "share": 50}, "added_cations_1e14_per_cm2": {"Gd": 3.63, "Ge": 3.63}, "method": "Learned potentials made this structure. NEP89 quenched the two films, and PET-MAD relaxed them, and then, with every mass set to 25 u, melted the middle of the stack at 5000 K, held it at 3200 K for 4.5 ps, cooled it to 1400 K in 9 ps and then to 100 K, and relaxed it. r²SCAN in VASP at 420 eV (PAW, Γ point, dipole correction) then relaxed it for up to 12 steps, towards 0.12 eV/Å. Atoms tagged 0 stayed where the potentials put them, and those tagged 2 moved as one body. A threshold shift is the vacuum step of a blank, which is the same stack with a layer of HfO₂, less this stack's. The learned potential is poor for open 4f shells, so it melted Y in place of Gd, and only the DFT relaxation tells the two apart. There Gd is trivalent, with its 4f electrons held in the core, so their levels are left out of the gap. Our DFT code has no PAW file of Eu, Gd or Yb with 4f in the core, so VASP calculated these cells. The undoped ones are our DFT code's.", "check_against_measurements": "This method missed its check: for six elements, differences between mean shifts were 0.32 V off, where 0.25 was allowed and predicting no change gives 0.44. That supports a large change's direction, and not its size. The other quantities are unchecked. Measured with Gd alone, in other stacks: about −0.35 V from a cap of unknown dose, though +0.11 V without the gate's silicon overlayer (Caraveo-Frescas et al., Applied Physics Letters, 2012). No measured shift was compared for Ge.", "limits": "There is no silicon channel, gate metal or fixed charge, and the layer was put at the interface by hand. The potentials have no explicit long-range electrostatics. PET-MAD's energies favour large dipoles more than r²SCAN's do, so it probably exaggerates differences between layers. The slab's free faces can set its gap. The melt's height is fixed by an assumed volume for each oxide, which the added thickness mostly repeats.", "note": "This is one small glass. Its step scatters from glass to glass by 0.6 to 1.2 V, depending on the layer, so only the mean of many is a prediction. A state's shares are of its weight inside VASP's PAW spheres, and another division would give other shares.", "zero_of_the_shifts": "The blank only adds HfO₂ to HfO₂, which should shift nothing, yet its vacuum step lies 0.26 ± 0.05 V from that of the stack with no layer, for an unknown cause. So the zero of these shifts is unsure by about that much, and those from the blank were mostly more negative than the measured ones.", "threshold_shift_of_all_cells_V": {"mean": -0.28, "standard_error": 0.069, "cells": 125, "mean_from_the_stack_with_no_layer": -0.024}, "r2SCAN": {"vacuum_step_hafnia_less_silica_eV": -0.865, "slab_gap_eV": 4.083, "highest_filled_state_shares": {"Si": 0.0, "O": 0.94, "Hf": 0.06, "Gd": 0.0, "Ge": 0.0}, "lowest_empty_state_shares": {"Si": 0.03, "O": 0.39, "Hf": 0.13, "Gd": 0.24, "Ge": 0.22}, "threshold_shift_V": -0.735, "largest_force_left_eV_per_angstrom": 0.132, "dopants": {"Gd": {"effective_coordination_number": 4.87, "oxygen_bond_angstrom": 2.299, "share_of_its_oxygens_on_Si": 0.19, "share_of_its_oxygens_on_Hf": 0.9}, "Ge": {"effective_coordination_number": 4.2, "oxygen_bond_angstrom": 1.779, "share_of_its_oxygens_on_Si": 0.19, "share_of_its_oxygens_on_Hf": 0.88}}, "Si_O_Si_bridges": 44, "oxygens_on_one_Si": 8, "O_O_bonds": 0}, "structure_from_the_learned_potentials": {"cell_angstrom": [10.5, 10.5, 29.0], "elements": "Si Si Si Si O Si O O O O O O O O Si O Si O O O O Si Si O Si O Si Si O Si O Si O O Si O O Si Si O Si O O O Si O Si O O O O O O O O Si O O O Si O O O O O O Si O O O Si O O O O Hf Hf Hf O O Hf O Hf O Hf O O Hf O O Hf Hf O O Hf Hf O O Hf Hf O O O O Hf O O Hf O Hf O O Hf O O O O O O O Hf O O O O Hf Hf O O O O O Hf Hf O O O O O O O O Hf Hf Gd Ge O O Ge O O O Gd O O O O Gd O Ge O O O O Gd Ge", "tags": "1011010101001010100110011001000000101001000111001101111100101101010111101222222221111221111221211111112211122121212122121112112122111222121222221111111111111111111111", "positions_angstrom": [[4.872, 1.404, 10.788], [0.029, 0.477, 6.218], [7.188, 1.924, 12.806], [2.126, 2.237, 9.962], [0.359, 4.674, 5.579], [9.668, 2.722, 11.182], [9.82, 3.483, 7.601], [8.668, 9.805, 10.011], [0.684, 6.24, 7.789], [7.06, 8.005, 11.112], [0.181, 1.954, 5.567], [3.672, 9.9, 7.87], [1.311, 7.889, 11.576], [10.15, 7.222, 5.59], [4.384, 3.938, 9.471], [7.643, 7.976, 5.668], [10.24, 6.263, 9.136], [6.54, 6.491, 7.466], [8.519, 3.264, 5.298], [5.192, 0.102, 9.875], [1.04, 10.392, 12.048], [5.299, 6.483, 8.478], [2.772, 0.63, 7.269], [2.045, 3.944, 14.235], [8.577, 8.288, 10.747], [7.267, 3.893, 7.52], [9.726, 9.904, 8.739], [0.532, 4.288, 13.69], [4.418, 3.445, 7.97], [9.18, 8.419, 6.095], [9.658, 9.838, 5.419], [4.358, 3.107, 6.399], [4.987, 6.878, 5.387], [2.139, 1.494, 8.497], [0.229, 6.726, 11.859], [1.559, 10.446, 6.427], [2.199, 10.291, 14.365], [0.732, 6.16, 6.159], [6.57, 6.749, 5.878], [5.077, 7.995, 9.106], [3.713, 6.039, 6.05], [9.44, 8.628, 7.714], [3.912, 6.239, 7.654], [5.304, 2.857, 10.216], [4.258, 9.385, 9.305], [10.107, 9.341, 13.987], [8.556, 4.02, 8.475], [9.779, 0.637, 7.663], [7.024, 1.064, 14.145], [10.28, 3.602, 12.419], [2.232, 6.563, 5.657], [0.577, 2.214, 10.473], [5.178, 5.362, 9.659], [9.285, 7.516, 12.101], [8.734, 3.324, 9.956], [1.51, 9.344, 10.866], [7.074, 5.351, 5.227], [8.817, 5.601, 8.798], [9.578, 6.518, 17.692], [9.993, 3.36, 5.99], [0.366, 5.69, 10.551], [3.22, 1.484, 10.967], [3.708, 4.437, 5.702], [0.687, 9.757, 9.509], [3.584, 1.677, 6.31], [0.547, 5.877, 13.224], [7.146, 3.866, 5.896], [2.804, 3.754, 9.9], [3.052, 9.246, 10.386], [9.684, 7.64, 9.749], [0.736, 10.486, 13.654], [5.812, 2.971, 5.666], [4.118, 7.714, 19.373], [0.796, 6.633, 23.72], [7.799, 6.633, 23.713], [4.299, 0.014, 22.242], [6.048, 2.679, 23.343], [7.798, 0.016, 22.244], [6.048, 4.149, 21.95], [9.55, 6.678, 21.757], [9.547, 2.678, 23.349], [8.319, 5.31, 20.028], [6.084, 1.501, 15.889], [5.493, 3.067, 18.39], [8.28, 10.036, 18.218], [6.049, 6.677, 21.757], [9.549, 4.15, 21.959], [9.296, 3.532, 19.707], [4.749, 7.393, 15.956], [0.971, 5.804, 16.378], [6.607, 7.011, 16.459], [7.799, 5.264, 22.24], [7.794, 3.826, 23.77], [0.654, 5.146, 20.096], [0.798, 5.266, 22.245], [6.013, 1.51, 19.576], [6.877, 8.571, 17.631], [7.339, 10.41, 20.01], [0.896, 7.857, 17.143], [3.756, 8.992, 15.03], [8.426, 0.351, 16.02], [2.913, 2.205, 18.895], [2.545, 1.43, 21.76], [2.547, 9.402, 21.959], [9.761, 2.034, 16.16], [1.064, 10.317, 20.158], [4.475, 0.235, 15.683], [0.796, 0.016, 22.246], [6.05, 1.426, 21.76], [2.313, 3.919, 19.607], [2.544, 6.68, 21.762], [2.061, 9.631, 17.835], [4.298, 5.265, 22.241], [8.247, 5.606, 15.708], [4.3, 6.631, 23.715], [4.431, 10.33, 20.082], [9.547, 9.401, 21.954], [4.299, 3.824, 23.768], [6.052, 5.85, 17.986], [6.049, 9.398, 21.953], [1.272, 1.077, 18.621], [0.636, 2.671, 19.772], [1.113, 7.609, 19.125], [0.798, 1.384, 23.72], [4.716, 2.888, 15.487], [9.724, 6.808, 19.679], [2.548, 2.678, 23.345], [1.225, 1.941, 16.673], [7.797, 9.075, 23.77], [0.795, 9.076, 23.771], [8.696, 8.429, 19.443], [4.608, 8.465, 13.384], [2.66, 8.945, 19.684], [2.547, 7.929, 23.347], [4.299, 9.073, 23.769], [0.798, 3.826, 23.773], [7.694, 2.535, 19.877], [7.798, 1.384, 23.719], [2.257, 7.747, 15.652], [4.297, 1.382, 23.714], [2.548, 4.151, 21.956], [9.547, 1.429, 21.763], [6.048, 7.927, 23.343], [9.547, 7.928, 23.343], [6.395, 7.479, 13.066], [8.881, 9.35, 15.217], [6.087, 5.651, 14.574], [6.582, 0.769, 17.764], [4.907, 4.671, 18.528], [9.723, 1.038, 18.059], [7.612, 3.004, 15.892], [10.066, 3.966, 15.026], [2.799, 1.879, 15.179], [3.259, 4.818, 17.767], [5.827, 1.38, 12.074], [7.222, 3.554, 13.189], [9.62, 3.722, 17.597], [6.048, 8.326, 19.815], [7.547, 8.279, 14.845], [7.243, 4.325, 14.788], [9.745, 8.892, 16.711], [0.177, 1.362, 14.329], [8.574, 1.721, 11.921], [4.162, 4.78, 20.141], [3.058, 5.616, 15.702], [9.808, 5.15, 16.546]]}, "structure_after_r2SCAN": {"cell_angstrom": [10.5, 10.5, 29.0], "elements": "Si Si Si Si O Si O O O O O O O O Si O Si O O O O Si Si O Si O Si Si O Si O Si O O Si O O Si Si O Si O O O Si O Si O O O O O O O O Si O O O Si O O O O O O Si O O O Si O O O O Hf Hf Hf O O Hf O Hf O Hf O O Hf O O Hf Hf O O Hf Hf O O Hf Hf O O O O Hf O O Hf O Hf O O Hf O O O O O O O Hf O O O O Hf Hf O O O O O Hf Hf O O O O O O O O Hf Hf Gd Ge O O Ge O O O Gd O O O O Gd O Ge O O O O Gd Ge", "tags": "1011010101001010100110011001000000101001000111001101111100101101010111101222222221111221111221211111112211122121212122121112112122111222121222221111111111111111111111", "positions_angstrom": [[4.944, 1.398, 10.756], [0.029, 0.477, 6.218], [7.284, 1.868, 12.77], [2.165, 2.219, 9.962], [0.359, 4.674, 5.579], [9.705, 2.671, 11.127], [9.82, 3.483, 7.601], [8.702, 9.792, 10.022], [0.684, 6.24, 7.789], [7.083, 7.888, 10.92], [0.181, 1.954, 5.567], [3.672, 9.9, 7.87], [1.326, 7.88, 11.491], [10.15, 7.222, 5.59], [4.401, 3.934, 9.474], [7.643, 7.976, 5.668], [10.254, 6.24, 9.123], [6.54, 6.491, 7.466], [8.519, 3.264, 5.298], [5.246, 0.11, 9.818], [1.218, 10.424, 11.864], [5.299, 6.483, 8.478], [2.772, 0.63, 7.269], [2.277, 3.924, 13.86], [8.601, 8.244, 10.674], [7.267, 3.893, 7.52], [9.726, 9.904, 8.739], [0.721, 4.261, 13.487], [4.418, 3.445, 7.97], [9.18, 8.419, 6.095], [9.658, 9.838, 5.419], [4.358, 3.107, 6.399], [4.987, 6.878, 5.387], [2.139, 1.494, 8.497], [0.25, 6.724, 11.807], [1.559, 10.446, 6.427], [2.46, 10.182, 14.162], [0.732, 6.16, 6.159], [6.57, 6.749, 5.878], [5.124, 8.006, 9.051], [3.713, 6.039, 6.05], [9.44, 8.628, 7.714], [3.912, 6.239, 7.654], [5.349, 2.866, 10.204], [4.318, 9.385, 9.267], [10.421, 9.223, 13.731], [8.556, 4.02, 8.475], [9.779, 0.637, 7.663], [7.066, 1.106, 14.156], [10.342, 3.601, 12.298], [2.232, 6.563, 5.657], [0.607, 2.174, 10.418], [5.18, 5.364, 9.655], [9.279, 7.481, 12.042], [8.739, 3.291, 9.935], [1.575, 9.302, 10.743], [7.074, 5.351, 5.227], [8.817, 5.601, 8.798], [9.98, 6.402, 17.412], [9.993, 3.36, 5.99], [0.386, 5.664, 10.519], [3.292, 1.475, 10.946], [3.708, 4.437, 5.702], [0.726, 9.721, 9.411], [3.584, 1.677, 6.31], [0.599, 5.87, 13.148], [7.146, 3.866, 5.896], [2.826, 3.743, 9.912], [3.12, 9.186, 10.325], [9.752, 7.637, 9.714], [1.005, 10.413, 13.467], [5.812, 2.971, 5.666], [4.514, 7.537, 19.035], [1.265, 6.465, 23.39], [8.268, 6.465, 23.383], [4.768, -0.154, 21.912], [6.517, 2.511, 23.013], [8.267, -0.152, 21.914], [6.517, 3.981, 21.62], [10.02, 6.51, 21.427], [10.016, 2.51, 23.02], [8.782, 5.156, 19.733], [6.173, 1.66, 15.904], [5.874, 2.772, 17.867], [8.712, 9.888, 17.944], [6.518, 6.509, 21.427], [10.018, 3.982, 21.629], [9.719, 3.36, 19.436], [5.172, 7.468, 15.723], [1.36, 5.637, 16.109], [6.97, 6.913, 16.212], [8.268, 5.096, 21.91], [8.263, 3.658, 23.44], [1.113, 4.995, 19.785], [1.268, 5.098, 21.916], [6.462, 1.319, 19.281], [7.33, 8.396, 17.422], [7.813, 10.297, 19.728], [1.291, 7.671, 16.836], [4.037, 9.006, 14.942], [8.866, 0.244, 15.738], [3.339, 2.031, 18.586], [3.014, 1.262, 21.43], [3.016, 9.234, 21.629], [10.064, 1.92, 15.952], [1.526, 10.167, 19.837], [4.657, 0.338, 15.56], [1.265, -0.152, 21.916], [6.519, 1.258, 21.43], [2.744, 3.738, 19.327], [3.014, 6.513, 21.432], [2.513, 9.484, 17.493], [4.767, 5.097, 21.911], [8.598, 5.529, 15.436], [4.769, 6.463, 23.386], [4.904, 10.147, 19.776], [10.016, 9.233, 21.624], [4.768, 3.656, 23.438], [6.412, 5.596, 17.597], [6.518, 9.231, 21.623], [1.686, 0.942, 18.308], [1.073, 2.524, 19.455], [1.546, 7.47, 18.814], [1.267, 1.216, 23.391], [4.83, 3.072, 15.297], [10.18, 6.673, 19.386], [3.017, 2.51, 23.016], [1.534, 1.862, 16.424], [8.266, 8.907, 23.44], [1.264, 8.908, 23.441], [9.192, 8.308, 19.159], [4.824, 8.579, 13.247], [3.091, 8.799, 19.335], [3.016, 7.761, 23.017], [4.768, 8.905, 23.44], [1.267, 3.658, 23.443], [8.046, 2.457, 19.545], [8.267, 1.216, 23.39], [2.651, 7.586, 15.388], [4.766, 1.214, 23.385], [3.017, 3.983, 21.627], [10.017, 1.262, 21.433], [6.518, 7.759, 23.013], [10.016, 7.76, 23.013], [6.532, 7.439, 12.959], [9.233, 9.217, 14.985], [6.315, 5.585, 14.452], [6.984, 0.562, 17.494], [5.295, 4.399, 18.148], [10.105, 0.916, 17.832], [7.858, 2.971, 15.758], [10.371, 3.825, 14.851], [3.014, 1.852, 14.833], [3.616, 4.643, 17.512], [5.925, 1.34, 12.02], [7.373, 3.513, 13.039], [9.964, 3.605, 17.372], [6.455, 8.156, 19.532], [7.868, 8.185, 14.644], [7.507, 4.271, 14.631], [10.164, 8.753, 16.437], [0.467, 1.297, 14.121], [8.67, 1.626, 11.885], [4.684, 4.456, 19.814], [3.52, 5.396, 15.396], [10.17, 5.019, 16.299]]}, "run_times": ["melt and quench of 2 cells with the learned potential PET-MAD, 64 runs (166 atoms): 2,104 to 4,694 s each on 4 vCPUs (AMD EPYC, Intel Xeon).", "r²SCAN relaxation in VASP, 128 runs (166 atoms): 551 to 18,823 s each on 16 vCPUs (AMD EPYC, Intel Xeon).", "HSE06 single point in VASP, 4 runs (166 atoms): 1,430 to 2,333 s each on 16 vCPUs (AMD EPYC, Intel Xeon)."]}